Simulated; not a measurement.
{"material": "TaIr₃ on ZnTe(001)", "family": "metallic compounds on III–V and II–VI semiconductors", "design": {"semiconductor": "ZnTe", "face": "(001)", "contact": "TaIr3"}, "name": "TaIr₃ on ZnTe(001)", "semiconductor": "ZnTe", "semiconductor_face": "(001)", "contact": "TaIr3", "contact_structure": "relaxed from COD 1538001", "contact_space_group": "Pm-3m", "spin": "none, so any magnetic order is left out", "terminating_element": null, "segregated_element": null, "method": "Periodic cells of alternating semiconductor and contact, each with two interfaces and its own orientation of the contact, which takes the strain. The learned potential PET-MAD chose each cell's endings and arrangement. Our DFT code then relaxed all but the semiconductor's middle in r²SCAN (PAW, 480 eV). A barrier joins r²SCAN's Fermi level to the bulk's HSE06 band edges through the electrostatic potential in that middle, with spin–orbit coupling in the valence edge. It and the interface energy are means of the cell's two interfaces. The interface energy is against the bulk semiconductor and the strained contact, whose strain energy is the learned potential's, at the chemical potentials given, which are in the middle of any range that is left free, and against the pure element for any added atoms. That with no reservoir has each cell at the potentials that favour it least, of those that the two crystals allow. A relaxation has settled once its forces are under 0.12 eV/Å and the next step promises under 0.03 eV, or once they are under 0.35 eV/Å and two steps have gained under 0.03 eV.", "check_against_measurements": {"summary": "This method failed its comparison with measurements on such contacts. Against 47 published barriers of cleanly laid contacts on III–V crystals, nearly all pure metals and two on an antimony-covered face, it was 0.30 eV off (root mean square), and 0.19 eV too low on average. The difference between two contacts on one crystal was 0.22 eV off, which is worse than the 0.17 eV of predicting none, though the difference between two semiconductors under one metal did beat that. These compounds, the ordered alloys and interface energies are unchecked. So these values are this method's, and aren't known to be a real contact's.", "properties": {}}, "notes": ["with one cell, the barrier is that of the arrangement found, and another search could give a different one", "every interface is clean and at 0 K; the search lets the outer 3 to 4 Å of each crystal mix, which for a reactive metal can take up most or all of the contact, as that may be only 11 Å thick", "the search is short and can miss the lowest arrangement, and the barriers have no image lowering or band bending", "the k-mesh is shifted to leave out the zone's centre, so states at a band's very edge aren't sampled; a negative barrier means that the Fermi level lies in the band, and its size is rough", "VASP supplied the band edges' small steps from the k-mesh to the true extrema, and the spin–orbit shift", "the comparison with measurements above has no II–VI crystal; in a separate one, electron barriers on ZnS, ZnTe and CdTe were nearly 0.4 eV too low"], "caution": "Some of these results are doubtful; see the notes after them.", "electron_barrier_eV": 1.13, "hole_barrier_eV": 0.83, "hse06_band_gap_eV": 1.96, "interface_energy_J_per_m2": 1.25, "interface_energy_with_no_reservoir_J_per_m2": 2.21, "values_are": "means over the cells", "cells_without_a_result": 0, "barrier_standard_error_eV": 0.27, "barrier_standard_error_is": "from the difference between a cell's two interfaces", "chemical_potentials_against_the_elements_eV": {"Zn": -0.57, "Te": -0.57, "Ta": -1.5, "Ir": -0.5}, "cells": [{"contact_face": "(100)", "contact_strains_percent": [-0.8, -0.8], "area_angstrom2": 74.8, "formula": "Ir55Ta15Te37Zn30", "electron_barrier_eV": 1.13, "hole_barrier_eV": 0.83, "interface_energy_J_per_m2": 1.25, "rough_electron_barriers_at_the_semiconductors_upper_and_lower_faces_from_the_field_in_its_middle_eV": [1.41, 0.86], "k_mesh": [4, 4, 1], "largest_force_eV_per_angstrom": 0.107, "relaxation_settled": true, "thickest_mixed_layer_angstrom": 0.0, "contact_atoms": 70, "contact_atoms_over_3.6_angstrom_from_the_semiconductors": 49, "structure_from_the_learned_potential": {"lattice_angstrom": [[8.647, 0.0, 0.0], [0.0, 8.647, 0.0], [1.801, -3.807, 40.903]], "species": ["Ir", "Ir", "Ir", "Ir", "Ir", "Ta", "Ta", "Ta", "Ta", "Ta", "Ir", "Ir", "Ir", "Ir", "Ir", "Ir", "Ir", "Ir", "Ir", "Ir", "Zn", "Te", "Te", "Te", "Te", "Te", "Te", "Te", "Zn", "Zn", "Te", "Te", "Zn", "Zn", "Zn", "Zn", "Te", "Te", "Te", "Te", "Zn", "Zn", "Zn", "Zn", "Te", "Te", "Te", "Te", "Zn", "Zn", "Zn", "Zn", "Te", "Te", "Te", "Te", "Zn", "Zn", "Zn", "Zn", "Te", "Te", "Te", "Te", "Zn", "Zn", "Zn", "Zn", "Te", "Te", "Te", "Te", "Zn", "Zn", "Zn", "Zn", "Te", "Te", "Te", "Te", "Zn", "Zn", "Te", "Te", "Te", "Te", "Zn", "Ir", "Ir", "Ir", "Ir", "Ir", "Ir", "Ir", "Ir", "Ir", "Ir", "Ta", "Ta", "Ta", "Ta", "Ta", "Ir", "Ir", "Ir", "Ir", "Ir", "Ir", "Ir", "Ir", "Ir", "Ir", "Ir", "Ir", "Ir", "Ir", "Ir", "Ta", "Ta", "Ta", "Ta", "Ta", "Ir", "Ir", "Ir", "Ir", "Ir", "Ir", "Ir", "Ir", "Ir", "Ir", "Ir", "Ir", "Ir", "Ir", "Ir"], "cartesian_positions_angstrom": [[2.47, 9.084, -17.667], [7.653, 7.345, -17.646], [0.726, 3.897, -17.648], [4.21, 5.621, -17.645], [5.929, 2.178, -17.645], [1.612, 6.492, -17.607], [5.06, 8.229, -17.606], [3.322, 3.033, -17.607], [8.52, 1.294, -17.606], [6.79, 4.763, -17.577], [0.753, 8.22, -15.748], [3.333, 7.367, -15.745], [1.604, 2.156, -15.747], [4.187, 1.301, -15.743], [2.468, 4.763, -15.737], [6.794, 9.085, -15.73], [8.54, 5.636, -15.721], [5.044, 3.891, -15.713], [7.668, 3.018, -15.72], [5.922, 6.51, -15.718], [6.792, 4.768, -14.035], [2.467, 9.087, -13.93], [5.877, 2.073, -13.884], [4.096, 5.681, -13.88], [7.716, 7.447, -13.879], [0.833, 3.843, -13.884], [6.501, 4.574, -10.103], [2.187, 4.053, -10.027], [6.443, 2.133, -10.294], [2.172, 6.494, -10.016], [6.472, 8.355, -9.999], [2.146, 0.283, -9.955], [4.349, 4.323, -8.441], [0.003, 4.309, -8.45], [4.327, 8.659, -8.395], [8.62, 8.654, -8.393], [4.317, 6.477, -6.892], [4.346, 2.178, -6.884], [0.008, 6.468, -6.896], [-0.021, 2.174, -6.885], [6.486, 2.162, -5.35], [6.486, 6.486, -5.35], [2.162, 2.162, -5.35], [2.162, 6.486, -5.35], [6.486, 4.324, -3.822], [6.486, 8.647, -3.822], [2.162, 4.324, -3.822], [2.162, 8.647, -3.822], [0.0, 0.0, -2.293], [0.0, 4.324, -2.293], [4.324, 0.0, -2.293], [4.324, 4.324, -2.293], [0.0, 2.162, -0.764], [0.0, 6.486, -0.764], [4.324, 2.162, -0.764], [4.324, 6.486, -0.764], [2.162, 6.486, 0.764], [2.162, 2.162, 0.764], [6.486, 6.486, 0.764], [6.486, 2.162, 0.764], [2.162, 8.647, 2.293], [2.162, 4.324, 2.293], [6.486, 8.647, 2.293], [6.486, 4.324, 2.293], [4.324, 4.324, 3.822], [4.324, 0.0, 3.822], [8.647, 4.324, 3.822], [8.647, 0.0, 3.822], [4.324, 6.486, 5.35], [4.324, 2.162, 5.35], [8.647, 6.486, 5.35], [8.647, 2.162, 5.35], [6.488, 2.151, 6.875], [6.489, 6.432, 6.87], [2.162, 2.176, 6.898], [2.174, 6.51, 6.882], [6.095, 8.603, 8.344], [1.992, 4.361, 8.38], [6.788, 4.293, 8.437], [2.229, 8.66, 8.672], [4.389, 4.513, 9.038], [8.426, 8.332, 9.147], [5.916, 1.8, 11.668], [7.836, 7.028, 11.677], [0.802, 3.436, 11.679], [4.243, 5.348, 11.7], [2.542, 0.094, 11.713], [2.533, 4.401, 13.456], [6.014, 6.149, 13.457], [6.866, 0.092, 13.46], [8.608, 5.255, 13.461], [5.129, 3.549, 13.469], [7.712, 2.668, 13.477], [4.234, 0.942, 13.499], [3.384, 7.049, 13.502], [1.689, 1.78, 13.508], [0.85, 7.888, 13.509], [6.862, 4.408, 15.345], [5.14, 7.874, 15.355], [1.675, 6.134, 15.358], [8.583, 0.95, 15.362], [3.401, 2.689, 15.363], [4.275, 5.282, 15.382], [7.732, 6.998, 15.386], [0.807, 3.542, 15.389], [5.989, 1.813, 15.394], [2.544, 0.08, 15.448], [6.004, 6.144, 17.363], [2.543, 4.412, 17.367], [7.723, 2.68, 17.365], [4.273, 0.955, 17.384], [0.807, 7.864, 17.38], [6.863, 0.087, 17.37], [3.408, 7.002, 17.384], [8.595, 5.271, 17.366], [5.131, 3.552, 17.366], [1.67, 1.821, 17.379], [5.135, 7.871, 19.327], [1.673, 6.142, 19.327], [6.863, 4.412, 19.322], [3.402, 2.684, 19.326], [8.591, 0.954, 19.326], [7.726, 7.001, 19.325], [4.271, 5.273, 19.326], [0.806, 3.548, 19.325], [6.0, 1.818, 19.325], [2.538, 0.087, 19.328], [6.003, 6.142, 21.276], [2.538, 4.412, 21.276], [7.73, 2.681, 21.278], [4.271, 0.954, 21.278], [0.809, 7.874, 21.277], [6.866, 0.09, 21.279], [3.404, 7.009, 21.275], [8.592, 5.278, 21.28], [5.135, 3.545, 21.276], [1.671, 1.818, 21.277]]}, "structure_relaxed_in_r2scan": {"lattice_angstrom": [[8.647, 0.0, 0.0], [0.0, 8.647, 0.0], [1.8, -3.809, 40.873]], "species": ["Ir", "Ir", "Ir", "Ir", "Ir", "Ta", "Ta", "Ta", "Ta", "Ta", "Ir", "Ir", "Ir", "Ir", "Ir", "Ir", "Ir", "Ir", "Ir", "Ir", "Zn", "Te", "Te", "Te", "Te", "Te", "Te", "Te", "Zn", "Zn", "Te", "Te", "Zn", "Zn", "Zn", "Zn", "Te", "Te", "Te", "Te", "Zn", "Zn", "Zn", "Zn", "Te", "Te", "Te", "Te", "Zn", "Zn", "Zn", "Zn", "Te", "Te", "Te", "Te", "Zn", "Zn", "Zn", "Zn", "Te", "Te", "Te", "Te", "Zn", "Zn", "Zn", "Zn", "Te", "Te", "Te", "Te", "Zn", "Zn", "Zn", "Zn", "Te", "Te", "Te", "Te", "Zn", "Zn", "Te", "Te", "Te", "Te", "Zn", "Ir", "Ir", "Ir", "Ir", "Ir", "Ir", "Ir", "Ir", "Ir", "Ir", "Ta", "Ta", "Ta", "Ta", "Ta", "Ir", "Ir", "Ir", "Ir", "Ir", "Ir", "Ir", "Ir", "Ir", "Ir", "Ir", "Ir", "Ir", "Ir", "Ir", "Ta", "Ta", "Ta", "Ta", "Ta", "Ir", "Ir", "Ir", "Ir", "Ir", "Ir", "Ir", "Ir", "Ir", "Ir", "Ir", "Ir", "Ir", "Ir", "Ir"], "cartesian_positions_angstrom": [[2.47, 9.086, -17.658], [7.648, 7.347, -17.633], [0.725, 3.903, -17.634], [4.211, 5.62, -17.631], [5.93, 2.18, -17.632], [1.611, 6.493, -17.601], [5.06, 8.23, -17.6], [3.323, 3.032, -17.601], [8.522, 1.296, -17.6], [6.791, 4.763, -17.582], [0.746, 8.225, -15.749], [3.325, 7.363, -15.749], [1.606, 2.16, -15.749], [4.187, 1.299, -15.748], [2.466, 4.762, -15.743], [6.794, 9.085, -15.743], [8.542, 5.636, -15.701], [5.039, 3.89, -15.694], [7.665, 3.012, -15.696], [5.917, 6.513, -15.698], [6.788, 4.77, -14.006], [2.468, 9.088, -13.935], [5.87, 2.048, -13.87], [4.072, 5.691, -13.868], [7.723, 7.47, -13.87], [0.849, 3.839, -13.877], [6.512, 4.579, -10.111], [2.194, 4.041, -10.026], [6.437, 2.132, -10.413], [2.184, 6.488, -10.119], [6.462, 8.358, -9.994], [2.142, 0.281, -9.959], [4.354, 4.325, -8.452], [0.008, 4.306, -8.46], [4.325, 8.664, -8.397], [8.616, 8.651, -8.4], [4.318, 6.478, -6.89], [4.346, 2.182, -6.881], [0.007, 6.465, -6.894], [-0.021, 2.172, -6.883], [6.486, 2.162, -5.35], [6.486, 6.486, -5.35], [2.162, 2.162, -5.35], [2.162, 6.486, -5.35], [6.486, 4.324, -3.822], [6.486, 8.647, -3.822], [2.162, 4.324, -3.822], [2.162, 8.647, -3.822], [0.0, 0.0, -2.293], [0.0, 4.324, -2.293], [4.324, 0.0, -2.293], [4.324, 4.324, -2.293], [0.0, 2.162, -0.764], [0.0, 6.486, -0.764], [4.324, 2.162, -0.764], [4.324, 6.486, -0.764], [2.162, 6.486, 0.764], [2.162, 2.162, 0.764], [6.486, 6.486, 0.764], [6.486, 2.162, 0.764], [2.162, 8.647, 2.293], [2.162, 4.324, 2.293], [6.486, 8.647, 2.293], [6.486, 4.324, 2.293], [4.324, 4.324, 3.822], [4.324, 0.0, 3.822], [8.647, 4.324, 3.822], [8.647, 0.0, 3.822], [4.324, 6.486, 5.35], [4.324, 2.162, 5.35], [8.647, 6.486, 5.35], [8.647, 2.162, 5.35], [6.487, 2.162, 6.887], [6.488, 6.438, 6.876], [2.163, 2.166, 6.916], [2.177, 6.514, 6.898], [6.119, 8.618, 8.345], [1.98, 4.356, 8.371], [6.785, 4.304, 8.437], [2.26, 8.657, 8.695], [4.379, 4.499, 9.043], [8.453, 8.364, 9.162], [5.915, 1.807, 11.679], [7.841, 7.037, 11.675], [0.804, 3.439, 11.688], [4.237, 5.356, 11.702], [2.535, 0.094, 11.725], [2.531, 4.406, 13.486], [6.006, 6.146, 13.484], [6.862, 0.092, 13.485], [8.598, 5.266, 13.492], [5.132, 3.55, 13.496], [7.717, 2.678, 13.511], [4.243, 0.95, 13.51], [3.39, 7.036, 13.511], [1.674, 1.792, 13.516], [0.833, 7.879, 13.518], [6.86, 4.413, 15.335], [5.126, 7.876, 15.33], [1.677, 6.146, 15.335], [8.594, 0.95, 15.337], [3.398, 2.678, 15.334], [4.272, 5.284, 15.41], [7.726, 7.003, 15.41], [0.807, 3.548, 15.412], [5.989, 1.815, 15.414], [2.54, 0.084, 15.435], [5.998, 6.149, 17.367], [2.539, 4.413, 17.366], [7.722, 2.678, 17.364], [4.268, 0.953, 17.377], [0.806, 7.869, 17.374], [6.861, 0.088, 17.367], [3.404, 7.005, 17.377], [8.596, 5.275, 17.366], [5.126, 3.551, 17.366], [1.672, 1.82, 17.372], [5.134, 7.873, 19.315], [1.673, 6.141, 19.314], [6.862, 4.412, 19.308], [3.401, 2.684, 19.314], [8.59, 0.953, 19.313], [7.727, 7.006, 19.326], [4.268, 5.277, 19.327], [0.806, 3.548, 19.326], [5.997, 1.818, 19.327], [2.537, 0.09, 19.327], [6.0, 6.139, 21.272], [2.535, 4.412, 21.275], [7.728, 2.68, 21.276], [4.266, 0.955, 21.276], [0.806, 7.873, 21.275], [6.866, 0.091, 21.277], [3.404, 7.011, 21.272], [8.589, 5.278, 21.276], [5.135, 3.545, 21.272], [1.666, 1.815, 21.276]]}}], "notes_on_the_results": {"notes": ["in cell 1 the two interfaces together are rich in the semiconductor's anions, as the search could choose among a face's endings and add atoms; a real contact with fewer to draw on could have another barrier", "the search could add or remove atoms at the chemical potentials given, as if from a reservoir, and the interface energy includes what that gained; had the two crystals been their only source, with pure elements left over, the same cells would give 2.21 J/m², or less if those elements reacted in turn", "the calculated gap is 0.2 to 0.4 eV narrower than the measured one"]}, "run_times": ["structure search with the learned potential PET-MAD (137 atoms): 1,185 s on 16 vCPUs (AMD EPYC).", "r²SCAN relaxation in our DFT code (137 atoms): 252 s on 16 vCPUs (AMD EPYC).", "r²SCAN single point in our DFT code (137 atoms): 873 s on 60 vCPUs (Intel Xeon)."]}